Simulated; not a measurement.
{"formula": "Ba2SiSe4", "space_group": "P2_1/m", "property": "point defect", "of": {"defect": "Se vacancy", "site": ["Se", "4f", 0.0112, 0.5052, 0.277]}, "method": {"name": "DD-RSH-CAM supercell at one k-point, with the atoms held where r²SCAN+rVV10 left them after a search in PBEsol, and corrected for its size", "program": "VASP 6.6.1, with our DFT code for the band gap and the permittivities, and pydefect 0.10.1 for the correction", "known_error": "Seven anion vacancies' levels were 0.2 eV from measured ones on average."}, "notes": ["The remaining notes are on the crystal's structure and ground state.", "The gap in r²SCAN+rVV10 is typically 20 to 30% too narrow, by our tests."], "caution": "Some of these results are doubtful; see the notes after them.", "values": {"host_band_gap_eV": 3.82, "stable_charges": [2, 1, 0], "further_charges_may_be_stable": true, "transition_levels": [{"charges": "+2/+1", "above_valence_band_eV": 1.37, "below_conduction_band_eV": 2.45}, {"charges": "+1/0", "above_valence_band_eV": 1.5, "below_conduction_band_eV": 2.32}]}, "structure": {"cell": {"a": 6.878, "b": 7.03, "c": 9.194, "beta": 109.24}, "sites": [["Ba", "2e", 0.2088, 0.25, 0.0415], ["Ba", "2e", 0.2956, 0.25, 0.5813], ["Si", "2e", 0.8007, 0.25, 0.2148], ["Se", "2e", 0.589, 0.25, 0.3595], ["Se", "2e", 0.6444, 0.25, 0.9534], ["Se", "4f", 0.0112, 0.5052, 0.277]], "relaxed_in": "r²SCAN+rVV10", "starting_structure": "a calculated one from the Materials Project"}, "ground_state": {"method": "r²SCAN+rVV10", "program": "our DFT code", "energy_above_hull_meV_per_atom": 0, "magnetic_order": "none"}, "notes_on_the_results": {"notes": ["Charges from +2 to 0 were calculated, in a supercell of 56 atoms whose images lie 11.8 Å apart. There, at one mean-value k-point, away from Γ, VASP relaxed seven defect structures with PBEsol, and then, with r²SCAN+rVV10, the best at each charge that the defect held. A relaxation stops, often at its first step in the second functional, once it is predicted to gain under 4 meV more in the first or 8 meV in the second, and that gain is counted. One that runs out of steps may have up to 50 meV left. The size correction (after Kumagai and Oba) uses a static permittivity of 10.3 to 18.2 by axis. Of three sites it is on the one that is lowest at a charge of +2, by 0.25 and 0.47 eV in PBEsol. Its other charges were started only there, and on another site its levels may differ.", "VASP then ran DD-RSH-CAM on three of the defect's structures and on the perfect cell, with the atoms held. Those are the states that were stable in r²SCAN or might become so, and the hybrid hasn't tested any other charge. The valence-band top is the perfect cell's highest level, moved by r²SCAN's step from its k-point to the true top, and the gap of 3.8 eV is DD-RSH-CAM's by our DFT code. DD-RSH-CAM's share of exact exchange falls from 100% at short range to 19% at long range, which is the inverse of the crystal's electronic permittivity, and is half way between at 0.4 Å.", "As the Fermi level rises through the gap, the defect's charge goes from +2 to +1, then 0. (+2/+1) lies 1.37 eV above the valence-band top and 2.45 eV below the conduction-band bottom. (+1/0) lies 1.50 eV above the valence-band top and 2.32 eV below the conduction-band bottom. No negative state was found to be stable in the gap.", "Counting from the valence-band top, the study from r²SCAN+rVV10's energies, in HSE06's gap of 3.2 eV, has (+2/+1) at 0.86 eV; (+1/0) at 1.04 eV. That puts (+2/+1) 2.39 eV and (+1/0) 2.21 eV below HSE06's conduction-band bottom.", "At a charge of +2, its nearest Si (at first 2.26 Å away) moves about 0.5 Å outwards. At a charge of +1, with one unpaired electron and 93% of the atoms' spin on one Si and three Se, its nearest Si (at first 2.26 Å away) moves about 0.05 Å inwards. At a charge of 0, its nearest Si (at first 2.26 Å away) moves about 0.4 Å inwards.", "No run was made at a negative charge, since the search stops where PBEsol shows no level of the defect's own for more electrons, so such a state isn't ruled out.", "The study in r²SCAN has these doubts, which the hybrid hasn't tested. With the Fermi level at the conduction-band bottom, Si on Se's site and a distant vacancy of Si together cost 2.5 eV less, so there this vacancy may turn into such a pair.", "The charge +1 is stable by only 0.06 eV, which is within this method's error, so it may not be stable at all.", "The remaining notes are on the crystal's structure and ground state.", "Learned potentials relaxed some other structures of this formula and put them higher, and DFT didn't calculate them, so one may still be lower."]}, "run_times": {"this_property": ["Our DFT code, r²SCAN DFPT permittivity and Born charges with their ground state (14 atoms, 36 k-points, 96-point k-mesh for the density and further k-points of its own for the field's response): 99 s on 16 vCPUs (AMD EPYC).", "Our DFT code, RPA@r²SCAN dielectric matrix at one q-point with its ground state (14 atoms, 2 k-points, 1,751 empty bands, 150 eV screening cutoff): 60 s on 16 vCPUs (AMD EPYC).", "Our DFT code, DD-RSH-CAM single point (14 atoms, 24 k-points): 2.3 min on 16 vCPUs (AMD EPYC).", "Our DFT code, DD-RSH-CAM's screened stand-in single point with band energies (14 atoms, 24 k-points, bands at 1 k-point): 2.9 min on 16 vCPUs (AMD EPYC).", "Our DFT code, r²SCAN single point, 2 runs (14 atoms): 5 s (24 k-points) and 21 s (96 k-points) on 4 vCPUs.", "Our DFT code, r²SCAN single point with band energies, 4 runs (14 atoms): from 14 s (24 k-points, bands at 11 k-points) to 31 s (24 k-points, bands at 75 k-points) on 4 vCPUs, summing to 90 s.", "Our DFT code, HSE06 single point with band energies (14 atoms, 24 k-points, bands at 1 k-point): 2.8 min on 16 vCPUs (AMD EPYC).", "Our DFT code, r²SCAN DFPT Γ-point phonons, permittivity and Born charges with their ground state (14 atoms, 36 k-points, 96-point k-mesh for the density and further k-points of its own for the field's response): 2.9 min on 16 vCPUs (AMD EPYC).", "pydefect, finite-size charge corrections, 10 runs: 2 to 3 s each on 4 vCPUs, summing to 21 s.", "Its runs, timed or not, include those on the perfect crystal, and the semilocal search for the defect's structures."]}}